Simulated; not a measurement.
{"formula": "Li4Dy3TmS8", "space_group": "R-3m", "property": "effective masses", "method": {"name": "r²SCAN without spin–orbit coupling or phonons, as the bare bands' conductivity masses, averaged over each edge's carriers at 300 K", "program": "Our DFT code and BoltzTraP2 26.3.1", "known_error": "We have no test with 4f electrons in the core, and in our tests against HSE06 with spin–orbit coupling, r²SCAN's mean masses were 8% off for the electrons of 12 semiconductors and 13% off for the holes of nine, which were mostly too light."}, "notes": ["A carrier's mass is the harmonic mean over directions.", "The distance to the next band is the least at one k-point, among the states within 0.1 eV of the edge.", "Real 4f levels, which are left out, can lie within the gap, and then take the place of a band edge.", "The calculated cell is nearly 4 copies of a smaller one. That folds the bands, so the next band can be the same one, brought from another wavevector.", "The remaining notes are on the crystal's structure and ground state.", "Dy and Tm are calculated as trivalent, with their 4f electrons held in the core, so those moments and levels are left out. Their PAW files are pslibrary's, regenerated with an added f projector that was set by agreement with VASP.", "Tm's empty 4f level may really lie below the conduction band, and narrow the gap.", "The gap in r²SCAN is usually too narrow, unless a real 4f level lies inside it."], "structure": {"cell": {"a": 7.778, "c": 18.494}, "sites": [["Li", "3a", 0, 0, 0], ["Li", "9e", 0.5, 0, 0], ["Dy", "9d", 0.5, 0, 0.5], ["Tm", "3b", 0, 0, 0.5], ["S", "6c", 0, 0, 0.25], ["S", "18h", 0.1651, 0.8349, 0.5828]], "relaxed_in": "r²SCAN", "starting_structure": "a calculated one from the Alexandria database"}, "values": {"electron_mass_mₑ": 0.53, "electron_masses_by_direction_mₑ": {"in the ab plane": 0.49, "along c": 0.61}, "electron_density_of_states_mass_mₑ": 0.84, "effective_density_of_conduction_states_at_300_K_per_cm3": 1.9e+19, "distance_to_the_next_conduction_band_eV": 0.02, "hole_mass_mₑ": 0.96, "hole_masses_by_direction_mₑ": {"in the ab plane": 2.2, "along c": 0.45}, "hole_density_of_states_mass_mₑ": 2.8, "effective_density_of_valence_states_at_300_K_per_cm3": 1.2e+20, "distance_to_the_next_valence_band_eV": 0.05}, "ground_state": {"method": "r²SCAN", "program": "our DFT code", "energy_above_hull_meV_per_atom": 1, "magnetic_order_without_4f_moments": "none"}, "run_times": {"this_property": ["Our DFT code, r²SCAN single point with band energies, 2 runs (16 atoms, 3×3×3 k-mesh): 9 s (bands at 1 k-point) and 15 s (bands at 31 k-points) on 4 vCPUs (Intel Xeon).", "Our DFT code, r²SCAN single point with band energies, 4 runs (16 atoms, 3×3×3 k-mesh): from 7 s (bands at 110 k-points) to 18 s (bands at 320 k-points) on 16 vCPUs, summing to 53 s.", "BoltzTraP2, band interpolation and Boltzmann transport (16 atoms, 6 bands, 232 irreducible k-points): 4 s on 4 vCPUs (Intel Xeon).", "Together these used 16 vCPU-minutes."]}}